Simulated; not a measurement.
{"formula": "CaGeO3", "space_group": "Pnma", "property": "quasiparticle band gap", "method": {"name": "G₀W₀ from r²SCAN, without phonons or spin–orbit coupling, but for the values that name the coupling", "program": "dft", "known_error": "In our tests on 25 oxides such as SnO₂, CaO and LaAlO₃, G₀W₀ from r²SCAN missed 12 measured band gaps by 0.4 eV on average, either way, and lay 0.3 above 13 edges of absorption."}, "notes": ["For the gap with spin–orbit coupling, each band edge is moved as the coupling moves it in r²SCAN.", "Excitons absorb light below this gap: by some tens of meV in a covalent semiconductor, by up to several tenths of an eV in an oxide, and by 1 to 4 eV where molecular ions or separate groups, such as NO₂⁻ or VO₄³⁻, hold them.", "The DFT code gives the quasiparticle levels, and our own scripts extrapolate them in plane waves and k-points and interpolate them onto a denser mesh of k-points.", "Coordinates of k are in the reciprocal axes of the conventional cell.", "The remaining notes are on the crystal's structure and ground state.", "A real form can lie above another if it is made at high pressure or temperature. DFT can also misrank two forms, as r²SCAN puts rutile above anatase, and hcp Co above bcc."], "values": {"band_gap_eV": 4.53, "gap_type": "indirect", "valence_top_at": "zone-boundary point k = (0.5, 0, 0.5)", "conduction_bottom_at": "Γ", "least_direct_gap_eV": 4.6, "least_direct_gap_at": "Γ", "numerical_error_eV": 0.06, "quasiparticle_weight_at_valence_top": 0.78, "quasiparticle_weight_at_conduction_bottom": 0.82, "gap_between_the_same_states_in_r²SCAN_eV": 2.88, "gap_between_the_same_states_with_bare_exchange_eV": 11.7, "band_gap_with_spin_orbit_eV": 4.53, "least_direct_gap_with_spin_orbit_eV": 4.6}, "structure": {"cell": {"a": 5.285, "b": 7.449, "c": 5.261}, "sites": [["Ca", "4c", 0.035, 0.25, 0.493], ["Ge", "4a", 0, 0, 0], ["O", "4c", 0.4882, 0.25, 0.5676], ["O", "8d", 0.2145, 0.5351, 0.7136]], "relaxed_in": "r²SCAN", "starting_structure": "a calculated one from the Materials Project"}, "ground_state": {"method": "r²SCAN", "program": "dft", "energy_above_hull_meV_per_atom": 65, "band_gap_eV": 2.88, "magnetic_order": "none"}, "notes_on_the_results": {"notes": ["On 32 k-points, with the screening and the empty bands cut off at 100 eV, G₀W₀'s gap is an unconverged 4.44 eV. Extrapolating the mesh, from 16 and 32 points, changes that by −0.01 eV. Extrapolating the basis, by runs with harder PAW files and cutoffs of up to 260 eV on a coarser mesh, and by a remainder that is fitted to higher cutoffs in small cells, changes it by +0.10 eV. The numerical error is about ±0.06 eV, mostly from the basis.", "Spin–orbit coupling changes r²SCAN's gap by under 0.02 eV.", "The remaining notes are on the crystal's structure and ground state.", "The crystal lies 65 meV per atom above another structure of this formula, one from the Materials Project in space group I4_1/a."]}, "run_times": {"this_property": ["G₀W₀@r²SCAN quasiparticle energies with their ground state, 4 runs (20 atoms): from 15 s (4 k-points, 554 bands, 100 eV screening cutoff) to 61 s (4 k-points, 1,081 bands, 165 eV screening cutoff) on 4 vCPUs (AMD EPYC), summing to 2.5 min.", "G₀W₀@r²SCAN quasiparticle energies with their ground state, 2 runs (20 atoms): 24 s (32 k-points, 554 bands, 100 eV screening cutoff) and 51 s (4 k-points, 2,056 bands, 260 eV screening cutoff) on 16 vCPUs (AMD EPYC).", "r²SCAN single point with band energies (20 atoms, 54 k-points, bands at 7 k-points): 13 s on 4 vCPUs (AMD EPYC).", "r²SCAN+SOC single point with band energies (20 atoms, 54 k-points, with a search for the band edges over many further k-points): 17 s on 16 vCPUs (AMD EPYC).", "Together these used 35 vCPU-minutes."]}}